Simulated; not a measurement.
{"formula": "Y2CBr2", "space_group": "R-3m", "property": "shifts of the vibrations at Γ with pressure", "method": {"name": "harmonic modes at Γ, from force constants by displacements in r²SCAN+rVV10, in cells with 2% less and more volume, with the shape and atoms relaxed", "program": "The DFT code, with our own scripts for the modes and their slopes", "known_error": "In our tests on 14 insulators without moments, half of 62 measured slopes, all under 10 cm⁻¹ per GPa, were met within 0.4, and nine in ten within 1.1."}, "notes": ["A Grüneisen parameter is −d ln ν/d ln V, and a slope is that times the frequency over the bulk modulus, both at zero pressure and 0 K.", "In our tests, two codes' Grüneisen parameters differed by up to 0.15 for lines above 170 cm⁻¹, and mostly by up to 0.4 for those from 90 to 150, and none under 90 was compared. For a line near 90 cm⁻¹ that pressure softens fast, they were −5.9 and −4.4.", "Polar modes are taken at their transverse frequencies.", "The remaining notes are on the crystal's structure and ground state.", "The gap in r²SCAN+rVV10 is typically 20 to 30% too narrow, by our tests."], "values": {"highest_mode_slope_cm-1_per_GPa": 4.1, "highest_mode_gruneisen_parameter": 0.27, "least_gruneisen_parameter_of_modes_from_50_cm-1": 0.27, "modes": [{"frequency_cm-1": 80, "symmetry": "Eg", "allowed_in": "Raman", "gruneisen_parameter": 1.2, "slope_cm-1_per_GPa": 2.9, "kinetic_energy_and_motion": "Br 85%"}, {"frequency_cm-1": 109, "symmetry": "Eu", "allowed_in": "infrared", "gruneisen_parameter": 0.8, "slope_cm-1_per_GPa": 2.5, "kinetic_energy_and_motion": "Br 53%, Y 47%"}, {"frequency_cm-1": 130, "symmetry": "A1g", "allowed_in": "Raman", "gruneisen_parameter": 1.7, "slope_cm-1_per_GPa": 6.5, "kinetic_energy_and_motion": "Br 87%"}, {"frequency_cm-1": 143, "symmetry": "Eg", "allowed_in": "Raman", "gruneisen_parameter": 0.7, "slope_cm-1_per_GPa": 3.1, "kinetic_energy_and_motion": "Y 85%"}, {"frequency_cm-1": 192, "symmetry": "A2u", "allowed_in": "infrared", "gruneisen_parameter": 0.35, "slope_cm-1_per_GPa": 2.0, "kinetic_energy_and_motion": "Br 54%, Y 44%"}, {"frequency_cm-1": 277, "symmetry": "A1g", "allowed_in": "Raman", "gruneisen_parameter": 0.4, "slope_cm-1_per_GPa": 3.3, "kinetic_energy_and_motion": "Y 87%"}, {"frequency_cm-1": 288, "symmetry": "Eu", "allowed_in": "infrared", "gruneisen_parameter": 0.69, "slope_cm-1_per_GPa": 5.9, "kinetic_energy_and_motion": "C 97%; stretches Y–C"}, {"frequency_cm-1": 514, "symmetry": "A2u", "allowed_in": "infrared", "gruneisen_parameter": 0.27, "slope_cm-1_per_GPa": 4.1, "kinetic_energy_and_motion": "C 95%; stretches Y–C"}], "bulk_modulus_GPa": 34, "percent_change_of_axes_for_1_percent_of_volume": {"a": 0.15, "c": 0.69}}, "structure": {"cell": {"a": 3.75, "c": 29.093}, "sites": [["Y", "6c", 0, 0, 0.3791], ["C", "3a", 0, 0, 0], ["Br", "6c", 0, 0, 0.2216]], "relaxed_in": "r²SCAN+rVV10", "starting_structure": "a calculated one from the Materials Cloud three-dimensional crystals database, as copied in the data set Massive Atomic Diversity"}, "ground_state": {"method": "r²SCAN+rVV10", "program": "dft", "energy_above_hull_meV_per_atom": 0, "magnetic_order": "none"}, "notes_on_the_results": {"notes": ["A separate calculation of its harmonic spectrum, by frozen waves, found no imaginary mode at its own wavevectors."]}, "run_times": {"this_property": ["r²SCAN+rVV10 relaxation in a fixed cell, 7 runs (5 atoms, 432 k-points): from 5 s (1 step) to 8 s (4 steps) on 16 vCPUs (AMD EPYC), summing to 46 s.", "r²SCAN+rVV10 finite-difference Γ-point phonons with their ground state, 3 runs (5 atoms, 242 k-points): 15 to 19 s each on 16 vCPUs (Intel Xeon), summing to 53 s.", "Together these used 26 vCPU-minutes."]}}